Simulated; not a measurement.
{"material": "amorphous Si₆₉Ti₁₃B₁₁Al₇ oxide", "nominal_atomic_percent": {"Al": 2.41, "B": 3.78, "O": 65.64, "Si": 23.71, "Ti": 4.47}, "how_its_cells_were_made": "The learned potential PET-MAD-S 1.6 cooled 6 melts of about 100 atoms (starting temperature 4100 to 4500 K) at 110 to 120 K/ps, with its pressure corrected to DFT's, to 45% of their starting temperature, and then to 300 K in a few ps. VASP, in r²SCAN+rVV10 without spin, then relaxed each glass's atoms and volume at 0 K. Springs kept the hot anions from pairing. So fast a quench leaves more disorder than a real glass has, and the composition may really crystallise or unmix.", "cell": "Number 1 of 6. One cell's values scatter about the glass's.", "atoms_in_the_cell": {"Al": 2, "B": 4, "O": 67, "Si": 24, "Ti": 5}, "structure": {"method": "A learned potential's quench, last relaxed in r²SCAN+rVV10 by our DFT code.", "cubic_cell_side_angstrom": 11.099, "positions_angstrom": {"Al": [[5.26, 9.91, 4.0], [5.92, 7.85, 10.29]], "B": [[4.89, 7.01, 3.3], [1.07, 1.26, 0.63], [10.72, 8.17, 5.13], [10.08, 2.27, 11.07]], "O": [[10.9, 1.72, 0.92], [9.3, 3.33, 0.22], [4.71, 8.9, 9.66], [6.5, 9.88, 5.26], [9.73, 4.97, 7.85], [2.46, 6.84, 6.35], [0.66, 4.24, 6.45], [7.7, 4.5, 9.53], [0.0, 9.8, 1.8], [4.95, 2.9, 4.86], [6.94, 9.07, 0.22], [9.71, 7.57, 2.08], [5.25, 0.35, 10.08], [5.67, 4.37, 2.15], [7.47, 7.73, 9.42], [0.71, 10.77, 8.83], [9.53, 5.14, 5.24], [7.86, 5.43, 0.96], [0.8, 4.26, 9.11], [0.92, 2.02, 7.88], [5.27, 3.46, 8.56], [8.1, 10.41, 9.4], [5.72, 10.36, 7.73], [2.8, 6.92, 0.08], [11.08, 1.15, 4.82], [10.15, 1.64, 9.74], [0.09, 8.14, 6.4], [3.62, 4.41, 0.5], [9.63, 2.74, 6.31], [0.07, 7.23, 4.25], [4.69, 5.25, 6.68], [7.91, 8.97, 6.98], [9.35, 2.92, 3.76], [7.61, 4.94, 3.56], [2.09, 8.76, 7.94], [1.64, 10.46, 3.82], [3.64, 5.52, 9.15], [5.39, 2.53, 0.35], [5.83, 9.79, 2.41], [4.49, 0.35, 4.05], [1.8, 0.5, 1.47], [1.14, 6.69, 1.98], [10.22, 5.18, 2.76], [4.98, 5.93, 4.41], [5.33, 7.95, 6.82], [8.49, 0.69, 4.85], [1.75, 10.88, 6.34], [7.51, 1.71, 7.46], [0.58, 6.72, 8.47], [2.48, 9.0, 1.79], [4.59, 8.19, 4.24], [2.93, 3.58, 7.54], [5.36, 6.36, 10.93], [3.31, 10.94, 8.49], [3.85, 2.55, 2.52], [1.56, 1.57, 10.48], [9.53, 11.07, 7.19], [9.56, 8.89, 10.95], [9.95, 5.66, 10.34], [6.16, 6.94, 2.59], [7.03, 0.56, 0.92], [7.02, 4.12, 6.52], [8.51, 9.91, 2.08], [9.84, 9.15, 4.79], [2.48, 1.79, 4.68], [7.39, 1.94, 9.83], [3.75, 6.77, 2.5]], "Si": [[4.15, 4.49, 8.03], [1.96, 10.35, 7.85], [4.73, 10.37, 9.02], [6.26, 1.35, 10.82], [6.34, 9.24, 6.75], [0.61, 1.22, 9.22], [1.36, 3.56, 7.74], [1.31, 7.54, 7.27], [10.8, 5.47, 8.98], [9.73, 9.06, 1.47], [3.97, 1.85, 4.01], [7.03, 10.15, 1.49], [8.65, 4.76, 10.81], [10.86, 6.68, 2.77], [9.18, 4.51, 3.79], [10.12, 4.28, 6.45], [2.56, 7.38, 1.62], [9.62, 1.82, 4.94], [4.59, 3.44, 1.39], [6.8, 5.51, 2.19], [1.5, 10.2, 2.24], [8.17, 8.98, 10.12], [3.87, 5.79, 10.74], [1.47, 0.54, 4.94]], "Ti": [[8.6, 0.8, 8.52], [4.21, 7.0, 5.8], [7.03, 3.31, 8.3], [5.82, 4.4, 5.26], [8.71, 10.18, 5.79]]}}, "density": {"method": "The volume that VASP's r²SCAN+rVV10 gave after the learned potential's quench.", "known_error": "It was 4% from the measured density (root mean square) in 45 oxide glasses and dense films.", "g_per_cm3": 2.53}, "thermal_conductivity": {"method": "Calculated by the harmonic theory of Allen and Feldman, in r²SCAN+rVV10 without spin, by our plane-wave PAW DFT code. That relaxed the cell's atoms again at its volume, to 0.003 eV/Å, and found its force constants by perturbation theory, at 500 eV and Γ. They were interpolated to 4×4×4 wavevectors, with the long-ranged forces of the Born charges. A mode's diffusivity sums its couplings to the others by the heat flux, and we gave that sum's delta function a Gaussian's standard deviation of 1.5 meV, which is four spacings of the lower half of the modes. The modes have Bose–Einstein statistics, and the structure is frozen at every temperature. Anharmonicity, the long free paths of sound waves, any electrons' heat and a film's interfaces are left out.", "known_error": "It usually reads low, and it failed its check on films. For about 55 bulk oxide glasses at room temperature, it gave a median 0.8 of the measured value, and 0.65 to 1.1 for eight in ten. About a quarter of those were measured as diffusivities, which we multiplied by our own heat capacities. For 19 oxide and nitride films the median was 0.8 too, but that range was 0.5 to 1.6, and it predicted the changes between one laboratory's films no better than assuming none. In–Zn and In–Ga–Zn oxides read 0.45 to 0.75, and no oxide of Hf or Zr could be checked. Other temperatures are nearly unchecked, and the cold values can be much lower still, as Si₃N₄'s was at 100 K.", "at_300_k_w_per_m_k": 0.924, "along_x_y_and_z_at_300_k_w_per_m_k": [0.943, 0.927, 0.901], "by_temperature_w_per_m_k": {"100 K": 0.459, "150 K": 0.638, "200 K": 0.763, "250 K": 0.854, "300 K": 0.924, "400 K": 1.02, "500 K": 1.08, "600 K": 1.12}}, "dielectric_response": {"method": "Perturbation theory in r²SCAN+rVV10 by our DFT code, on a shifted 2×2×2 mesh, with the ions' part from the harmonic modes at Γ. One soft mode can dominate that part in a cell.", "known_error": "These weren't themselves checked against measurements. In 356 oxide cells both constants were a median 2% above those of a method in VASP, whose static constant erred by about 25% against measured oxides. That one was 1.6 to 1.8 times too high for five of nine films with much La or Zr, and only 0.4 to 0.6 of the four highest measured constants, those of Nb₂O₅, SrTa₂O₆, LaLuO₃ and a bismuth borate.", "electronic_dielectric_constant": 2.57, "static_dielectric_constant": 5.42, "mean_born_charges_e": {"Al": 2.77, "B": 2.4, "O": -1.72, "Si": 3.35, "Ti": 3.99}}, "run_times": ["r²SCAN+rVV10 relaxation, perturbation theory with a field and Allen–Feldman sums in our DFT code (102 atoms): 533 s on 16 vCPUs (AMD EPYC)."]}